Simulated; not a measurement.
{"formula": "Zr8Co2Pt", "space_group": "C2/m", "property": "Bader charges", "method": {"name": "r²SCAN, with Bader's analysis of the density", "program": "our DFT code", "known_error": "In our tests on over 100 crystals, our DFT code's and VASP's mean charges of an element differed by 0.01 e in the median, and by about 0.3 e at most, in perchlorates, where our DFT code's match a calculation with all the electrons."}, "notes": ["Sites are numbered by element in the order of the structure's list, and are given only where an element's atoms differ by 0.05 e or more.", "A Bader charge is not an oxidation state: in a salt it's usually smaller, and in an alloy it also counts how the atoms share the space.", "Our own script averages the atoms' charges, and gives any maximum of the density on a bond between two like atoms of a non-metal or metalloid to those atoms.", "Electrons between the atoms, as in an electride, count as an atom's unless the density has a maximum there.", "The values leave out spin–orbit coupling.", "The remaining notes are on the crystal's structure and ground state.", "r²SCAN puts the magnetic metals Cr, Fe and Co too low in energy beside many of their compounds, so one that has been made can seem unstable, most of all where that element is among its competing phases."], "values": {"mean_charges_e": {"Zr": 0.88, "Co": -2.2, "Pt": -2.64}, "charges_of_unlike_sites_e": {"Zr1": 0.92, "Zr2": 1.06, "Zr3": 0.6, "Zr4": 0.95}, "mean_basin_volumes_Å3": {"Zr": 18.1, "Co": 22.5, "Pt": 31.2}}, "structure": {"cell": {"a": 16.799, "b": 4.637, "c": 6.042, "beta": 110.3}, "sites": [["Zr", "4i", 0.0936, 0, 0.4816], ["Zr", "4i", 0.1788, 0, 0.0145], ["Zr", "4i", 0.2983, 0, 0.6491], ["Zr", "4i", 0.4688, 0, 0.2281], ["Co", "4i", 0.3319, 0, 0.2619], ["Pt", "2a", 0, 0, 0]], "relaxed_in": "r²SCAN", "starting_structure": "a calculated one from the Alexandria database"}, "ground_state": {"method": "r²SCAN", "program": "our DFT code", "energy_above_hull_meV_per_atom": 86, "magnetic_order": "none"}, "run_times": {"this_property": ["Our DFT code, r²SCAN single point with Bader charges (11 atoms, 384 k-points): 16 s on 16 vCPUs (AMD EPYC)."]}}